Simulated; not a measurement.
{"formula": "CuMgPt2O6", "space_group": "Cmmm", "property": "relaxed structure and formation energy", "method": {"name": "r²SCAN", "program": "our DFT code", "known_error": "On oxides and halides in our tests, it missed measured formation enthalpies by 0.07 eV per atom and volumes by 1% on average. Its competing phases and elements may have used any of our builds. Put on one zero, their energies agreed within 0.13 meV per atom in nine of ten, but about one magnetic run in fifty ended in another state."}, "notes": ["A learned potential took the relaxation's first steps, and DFT finished it. No distortion of lower symmetry was looked for, except any that an order of spins or orbitals brings, so the crystal may be unstable against one.", "The values with spin–orbit coupling rest on a further run, with no atom moved and the spins started along c. All the others leave it out. In our tests on six compounds, our DFT code and VASP differed by 0.01 eV per atom on average in the coupling's effect on the formation energy.", "The hull is built from a list of measured and predicted phases of these elements, in the same method. Most of those were relaxed by a learned potential and then loosely by DFT, which in a few left the potential's cell as it was.", "In our tests the cohesive energies of 22 transition metals missed by 0.4 eV per atom on average, and a compound carries its elements' errors in proportion.", "A label such as O1 counts that element's sites, in the structure's order.", "The formation energy is relative to fcc Cu, hcp Mg, fcc Pt and O₂ molecules.", "Our list of phases has no other structure of this formula, so none was compared.", "r²SCAN binds monovalent Cu in oxides too weakly against divalent Cu and the metal, by about 0.1 eV for each Cu atom in our test against measurement. So it makes Cu₂O unstable against CuO and Cu, though the real one is stable.", "Its gap is called direct or indirect in the zone of the magnetic cell, which is twice as large as the crystal's primitive cell and folds its bands.", "r²SCAN can choose the wrong magnetic order, or give one to a crystal that really has none."], "caution": "Some of these results are doubtful; see the notes after them.", "values": {"formation_energy_eV_per_atom": -1.165, "energy_above_hull_meV_per_atom": 0, "cohesive_energy_eV_per_atom": 4.57, "band_gap_eV": 0.87, "gap_is_direct": false, "least_direct_gap_eV": 0.98, "density_g_per_cm3": 8.8, "volume_Å3_per_atom": 10.83, "magnetic_order": "antiferromagnetic", "kind_of_order_is_decided_in_this_method": true, "net_moment_μB_per_formula_unit": 0.0, "formation_energy_with_spin_orbit_eV_per_atom": -1.181, "band_gap_with_spin_orbit_eV": 0.9, "dimensions_of_bonding": 3, "is_polar": false, "nearest_neighbours_Å": {"Cu–O": 1.89, "Pt–O": 2.01, "Mg–O": 2.13}, "neighbours": {"Cu": "4 O at 1.89 Å [CuO₄ square, angles 83 to 97°]", "Mg": "8 O (4 at 2.13 and 4 at 2.42 Å) [distorted MgO₈ cube]", "Pt": "6 O (4 at 2.01 and 2 at 2.03 Å) [PtO₆ octahedron, angles 77 to 103°]", "O1": "2 Pt at 2.03 Å and 2 Mg at 2.13 Å", "O2": "1 Cu at 1.89 Å, 2 Pt at 2.01 Å and 1 Mg at 2.42 Å"}, "shortest_distances_of_other_pairs_Å": {"Cu–Cu": 3.15, "Mg–Mg": 3.15, "Pt–Pt": 3.15, "Cu–Pt": 3.41, "Mg–Pt": 3.41, "Cu–Mg": 3.49}, "lowest_mixture_of_other_formulas": [{"formula": "PtO2", "space_group": "Pnnm", "share_of_atoms": 0.45, "formation_energy_eV_per_atom": -0.625, "structure_is_from": "the Materials Project"}, {"formula": "Mg2PtO4", "space_group": "C2", "share_of_atoms": 0.35, "formation_energy_eV_per_atom": -2.009, "structure_is_by_analogy": true}, {"formula": "CuO", "space_group": "C2/c", "share_of_atoms": 0.2, "formation_energy_eV_per_atom": -0.771, "structure_is_from": "the Materials Project"}], "energy_above_that_mixture_meV_per_atom": -26}, "structure": {"cell": {"a": 6.974, "b": 9.858, "c": 3.15}, "sites": [["Cu", "2a", 0, 0, 0], ["Mg", "2b", 0.5, 0, 0], ["Pt", "4f", 0.25, 0.25, 0.5], ["O", "4j", 0, 0.3546, 0.5], ["O", "8p", 0.2032, 0.127, 0]], "relaxed_in": "r²SCAN", "before_relaxation": {"source": "a guess, made by putting other elements into another crystal's structure, and relaxing or resizing it with learned potentials", "space_group": "Cmmm", "cell": {"a": 6.979, "b": 9.843, "c": 3.142}, "sites": [["Cu", "2a", 0, 0, 0], ["Mg", "2b", 0.5, 0, 0], ["Pt", "4f", 0.25, 0.25, 0.5], ["O", "4j", 0, 0.3538, 0.5], ["O", "8p", 0.203, 0.1255, 0]]}}, "notes_on_the_results": {"notes": ["Through its 4 O, Cu shares edges with 2 Mg, and corners with 8 Pt. Through its 8 O, Mg shares edges with 2 Cu, 2 Mg and 8 Pt. Through its 6 O, Pt shares edges with 4 Mg and 2 Pt, and corners with 4 Cu and 2 Pt (Pt–O–Pt 119°).", "The relaxed crystal is itself among the listed phases, one built by analogy with a form of MgPdPt₂O₆.", "Without a U, the gap in r²SCAN of a compound with moments on an open d shell can be several times too narrow."]}, "run_times": {"relaxation_and_ground_state": ["The learned potential PET-MAD, first guess at the structure, which DFT may not use (10 atoms): 13 s on 4 vCPUs (AMD EPYC).", "Our DFT code, r²SCAN single point, 13 runs: from 6 s (10 atoms, 168 k-points, light settings) to 21 s (10 atoms, 360 k-points, spin-polarised) on 4 vCPUs, summing to 3.0 min.", "Our DFT code, r²SCAN single point, 5 runs (spin-polarised): from 11 s (20 atoms, 128 k-points, light settings) to 21 s (40 atoms, 48 k-points, light settings) on 16 vCPUs (AMD EPYC), summing to 72 s.", "Our DFT code, r²SCAN relaxation (10 atoms, 168 k-points, spin-polarised, 6 steps): 10 s on 16 vCPUs (AMD EPYC).", "Our DFT code, r²SCAN single point with band energies, 3 runs (20 atoms, spin-polarised): from 9 s (72 k-points, bands at 11 k-points) to 22 s (180 k-points, bands at 103 k-points) on 16 vCPUs (AMD EPYC), summing to 42 s.", "Our DFT code, r²SCAN+SOC single point with band energies (20 atoms, 72 k-points, bands at 11 k-points): 24 s on 16 vCPUs (AMD EPYC).", "Together these used 52 vCPU-minutes."]}}